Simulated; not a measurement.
{"formula": "CsCu2Se2", "space_group": "I4/mmm", "property": "optical response and colour of a metal", "method": {"name": "r²SCAN", "program": "dft", "known_error": "In our tests on 21 metals, its reflectance near 633 nm missed the measured one by 4 percentage points in the median, but by 19 to 28 in copper, TiN and AuAl₂, and in an earlier test by 38 in VN."}, "notes": ["The spectrum is that of independent particles, without local fields or spin–orbit coupling. The free electrons' damping isn't calculated, but taken as 0.1 eV. The transitions between bands are smeared by 0.1 eV, and their lifetimes, which would smooth peaks and dips, are left out.", "A reflectance is a flat surface's at normal incidence, and the colour is that of its mirror reflection in daylight. They and ε are means over polarisations. The film is free-standing and has that mean ε, and the sunlight is AM1.5G. The sphere is far smaller than the wavelength, and a value for a range is a mean over photon energy. The dip is the lowest clear local minimum from 390 to 750 nm, and its place is only rough.", "r²SCAN puts the filled d bands of Cu too high, so any transitions from them begin too low, in a true metal by some tenths of an eV.", "The lowest plasmon is taken as the first energy at which ε₁ rises through zero with an ε₂ under 2, or under 5 if that zero is sharp. The strongest peak of energy loss can lie far higher."], "values": {"unscreened_plasma_energy_of_free_electrons_eV": 2.48, "least_unscreened_plasma_energy_over_polarisations_eV": 1.04, "polarisation_of_plasmon_and_onset": "across c", "lowest_plasmon_eV": 1.35, "interband_onset_eV": null, "width_of_clear_window_above_plasmon_eV": 0.55, "reflectance_percent": {"450 nm": 14, "550 nm": 24, "633 nm": 18, "650 nm": 17}, "permittivity_at_633_nm": {"ε1": 5.7, "ε2": 1.5}, "dip_in_reflectance": {"wavelength_nm": 490, "reflectance_percent": 9}, "interband_ε2": {"0.5 eV": 14, "0.75 eV": 3.2, "1 eV": 0.47, "1.25 eV": 0.34, "1.5 eV": 0.26, "2 eV": 1.7, "3 eV": 0.41, "5 eV": 6.9}, "colour_CIELAB": {"L*": 53, "a*": -8, "b*": 16, "C*": 18}, "sunlight_absorbed_by_an_opaque_piece_percent": 72, "daylight_through_a_10_nm_film_percent": 73, "width_of_hyperbolic_range_eV": 0.5, "absorption_of_a_small_sphere_in_water_um2_per_um3": {"400 to 700 nm": 5.9, "700 to 1350 nm": 14}, "mean_interband_ε2_from_800_to_2500_nm": 2.4}, "structure": {"cell": {"a": 4.011, "c": 14.952}, "sites": [["Cs", "2a", 0, 0, 0], ["Cu", "4d", 0, 0.5, 0.25], ["Se", "4e", 0, 0, 0.345]], "relaxed_in": "r²SCAN", "starting_structure": "a calculated one from the Open Quantum Materials Database"}, "ground_state": {"method": "r²SCAN", "program": "dft", "energy_above_hull_meV_per_atom": 0, "magnetic_order": "none"}, "notes_on_the_results": {"notes": ["The free electrons' plasma energy is 2.48 eV (2.9 across c and 1.0 along c). The plasmon is given for light polarised across c, where the crystal conducts best. With the transitions between bands, the lowest plasmon lies at 1.35 eV, where that polarisation's ε₁ rises through zero and ε₂, with the free electrons' part, is 0.40. By axis, the lowest plasmons are: 1.35 eV across c and none under 8 eV (a zero at 0.60 eV is too damped) along c.", "Up to 8 eV, the mean ε₂ of the transitions between bands has local peaks of 4.1 at 2.2 eV, 5.0 at 3.7 eV, 7.0 at 5.0 eV and 6.6 at 6.4 eV. For light polarised across c, the ε₂ of the transitions between bands is already over 1 at 0.3 eV, the lowest energy that is looked at, so no onset is given. But it falls under 1 higher up. Counting only energies below 5 eV, it stays there longest from 2.51 eV, and that stretch ends at 3.57 eV. It stays under 1 from the plasmon up to 1.90 eV, which is a clear window of 0.55 eV.", "At 633 nm, depending on the polarisation, it reflects 19% across c and 16% along c, a contrast of 3 points.", "Between 0.5 and 5 eV, a small sphere of it in water absorbs with its most prominent peak at 1.12 eV, where its cross-section for each volume is 117 μm² per μm³ and ε is −3.4 + 0.67i for the polarisation that absorbs most. The sphere's plasmon needs ε₁ near −3.5 and a small ε₂.", "From 0.81 eV to 1.31 eV the crystal is hyperbolic: ε₁ is negative for one polarisation and positive for another, and in both larger in size than ε₂. The loss matters least at 1.17 eV, where ε is −2.5 + 0.59i across c and 4.2 + 1.0i along c. Its lower end is set by the positive ε₁, and just beyond it ε is 2.1 + 2.1i along c. Its upper end is set by the negative ε₁, and just beyond it ε is −0.33 + 0.42i across c."]}, "run_times": {"this_property": ["r²SCAN single point with independent-particle optics (5 atoms, 512 k-points, 75 bands, k·p interpolation between the k-points): 72 s on 4 vCPUs (Intel Xeon)."]}}